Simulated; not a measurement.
{"formula": "Sr3LaCo2Ta2O12", "space_group": "P1", "property": "magnetic ground state among collinear orders", "method": {"name": "r²SCAN+U (U = 2.3 eV on Co)", "program": "dft", "known_error": "On oxides and halides with a U in our tests, it told rightly whether a magnet has a net moment or is an antiferromagnet in 158 of 184, missed measured ordered moments by 0.3 μB on average, and gave an order to 10 of 11 that really have none. Its competing phases and elements may have used any of our builds. Put on one zero, their energies agreed within 0.13 meV per atom in nine of ten, but about one magnetic run in fifty ended in another state."}, "notes": ["The moments are spins alone, and a site's is that within a sphere whose radius is about 0.4 of its atom's shortest bond.", "A label such as Co1 counts that element's sites, in the structure's order.", "The values with spin–orbit coupling rest on a further run, with no atom moved and the spins started along c. All the others leave it out.", "In our tests on oxides, the gap in r²SCAN with a U missed measured ones by 0.5 eV on average, and was about as often too wide as too narrow."], "caution": "Some of these results are doubtful; see the notes after them.", "values": {"magnetic_order": "antiferromagnetic", "kind_of_order_is_decided_in_this_method": false, "net_moment_μB_per_formula_unit": 0.0, "site_moments_μB": {"Co1": [2.58, -2.58], "Co2": [2.61, -2.61], "Co3": [2.97, -2.97], "Co4": [2.85, -2.85], "O1": [0.13, -0.13], "O3": [0.07, -0.07], "O5": [0.06, -0.06], "O7": [0.03, -0.03], "O8": [0.07, -0.07], "O9": [0.06, -0.06], "O11": [0.03, -0.03], "O13": [0.03, -0.03], "O16": [0.05, -0.05], "O17": [0.06, -0.06], "O18": [0.03, -0.03], "O20": [0.04, -0.04], "O21": [0.06, -0.06], "O22": [0.07, -0.07], "O23": [0.14, -0.14], "O24": [0.3, -0.3]}, "with_spin_orbit": {"sizes_of_spin_moments_μB": {"Co": {"from": 2.58, "to": 2.97}, "O": {"from": 0.0, "to": 0.3}}}, "without_it_on_the_same_k_points": {"sizes_of_spin_moments_μB": {"Co": {"from": 2.58, "to": 2.97}, "O": {"from": 0.0, "to": 0.3}}}, "list_of_orders": [{"order": "the ground state's order (spins opposed in all of the Co1–Co4 pairs at 3.87 Å, all of the Co3–Co4 pairs at 3.94 Å, all of the Co2–Co3 pairs at 5.63 Å, all of the Co1–Co1 pairs at 5.65 Å, none of the Co2–Co3 pairs at 5.65 Å and none of the Co1–Co1 pairs at 5.68 Å)", "energy_meV_per_magnetic_atom": -52}, {"order": "spins opposed in all of the Co1–Co4 pairs at 3.87 Å, all of the Co3–Co4 pairs at 3.94 Å, none of the Co2–Co3 pairs at 5.63 Å, all of the Co1–Co1 pairs at 5.65 Å, all of the Co2–Co3 pairs at 5.65 Å and none of the Co1–Co1 pairs at 5.68 Å", "energy_meV_per_magnetic_atom": -52}, {"order": "spins opposed in all of the Co1–Co4 pairs at 3.87 Å, all of the Co3–Co4 pairs at 3.94 Å, half of the Co2–Co3 pairs at 5.63 Å, none of the Co1–Co1 pairs at 5.65 Å, half of the Co2–Co3 pairs at 5.65 Å and all of the Co1–Co1 pairs at 5.68 Å", "energy_meV_per_magnetic_atom": -52}, {"order": "parallel spins", "energy_meV_per_magnetic_atom": 0}]}, "structure": {"cell": {"a": 5.649, "b": 5.674, "c": 15.781, "alpha": 89.95, "beta": 89.99, "gamma": 89.84}, "sites": [["Sr", "1a", 0, 0, 0], ["Sr", "1a", -0.0201, 0.9489, 0.7504], ["Sr", "1a", -0.0029, 0.0115, 0.5012], ["Sr", "1a", 0.4867, 0.5015, 0.9988], ["Sr", "1a", 0.4852, 0.4952, 0.5019], ["Sr", "1a", 0.494, 0.4602, 0.2497], ["La", "1a", -0.013, -0.0569, 0.2498], ["La", "1a", 0.4967, 0.4457, 0.7521], ["Co", "1a", -0.0101, 0.4775, 0.6215], ["Co", "1a", 0.4896, 0.9754, 0.8762], ["Co", "1a", 0.9942, 0.4754, 0.1287], ["Co", "1a", 0.9908, 0.4775, 0.3771], ["Ta", "1a", -0.0051, 0.4769, 0.8768], ["Ta", "1a", 0.4831, 0.974, 0.6279], ["Ta", "1a", 0.494, 0.9802, 0.1214], ["Ta", "1a", 0.4921, 0.9787, 0.3753], ["O", "1a", 0.0435, 0.4905, 0.2482], ["O", "1a", 0.0678, 0.4867, 0.7541], ["O", "1a", 0.2734, 0.2478, 0.1121], ["O", "1a", 0.201, 0.749, 0.8932], ["O", "1a", 0.278, 0.2489, 0.3872], ["O", "1a", 0.2756, 0.2465, 0.6069], ["O", "1a", 0.2633, 0.2635, 0.8924], ["O", "1a", 0.2241, 0.759, 0.1147], ["O", "1a", 0.2226, 0.7618, 0.3846], ["O", "1a", 0.2195, 0.7607, 0.6068], ["O", "1a", 0.4245, -0.0044, 0.7475], ["O", "1a", 0.4226, -0.0121, 0.2501], ["O", "1a", 0.5548, 0.9666, 0.0039], ["O", "1a", 0.5535, 0.9643, 0.4977], ["O", "1a", 0.7538, 0.1946, 0.6393], ["O", "1a", 0.7658, 0.19, 0.3536], ["O", "1a", 0.7648, 0.1937, 0.146], ["O", "1a", 0.7119, 0.6833, 0.8566], ["O", "1a", 0.696, 0.6983, 0.6439], ["O", "1a", 0.772, 0.2116, 0.858], ["O", "1a", 0.7165, 0.7168, 0.353], ["O", "1a", 0.7189, 0.7174, 0.1459], ["O", "1a", 0.9344, 0.4696, 0.0053], ["O", "1a", 0.9313, 0.4691, 0.4897]], "relaxed_in": "r²SCAN+U (U = 2.3 eV on Co)", "starting_structure": "a calculated one from the Materials Project"}, "ground_state": {"method": "r²SCAN+U", "program": "dft", "energy_above_hull_meV_per_atom": 0}, "notes_on_the_results": {"notes": ["By their coarse meshes of k-points, the list's energies can be several meV off.", "The crystal's relaxation moved far from the starting structure.", "Spins are opposed in all of the Co1–Co4 pairs at 3.86 Å and in all of the Co3–Co4 pairs at 3.92 Å. The spins form alternating (101) layers, 1.3 to 2.7 Å apart. The pairs that O bridges at over 140° are Co–O–Co at 3.86 Å (160°) and 3.92 Å (163°), all opposed.", "This is the lowest state found from 37 collinear starts. The list's distances and energies, per Co, are from rougher runs with fewer k-points, on the structure relaxed from parallel spins. With the two compared states relaxed and with the full k-points, this state lies 54 meV per Co below parallel spins. The list leaves out further states, from −46 up.", "The electrons with a U may settle in several states, and this is the lowest that a search found in this cell."]}}